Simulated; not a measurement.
{"formula": "CsCOF3", "space_group": "P2_1/c", "property": "relaxed structure and formation energy", "method": {"name": "r²SCAN", "program": "dft", "known_error": "On oxides and halides in our tests, it missed measured formation enthalpies by 0.07 eV per atom and volumes by 1% on average. Its competing phases and elements may have used one too. Put on one zero, their energies agreed within 0.13 meV per atom in nine of ten, but about one magnetic run in fifty ended in another state."}, "notes": ["A learned potential took the relaxation's first steps, and DFT finished it. No distortion of lower symmetry was looked for, except any that an order of spins or orbitals brings, so the crystal may be unstable against one.", "The hull is built from a list of measured and predicted phases of these elements, in the same method. Most of those were relaxed by a learned potential and then loosely by DFT, which in a few left the potential's cell as it was.", "A label such as F1 counts that element's sites, in the structure's order.", "The formation energy is relative to bcc Cs, graphite, O₂ molecules and F₂ molecules.", "Our list of phases has no other structure of this formula, so none was compared.", "The gap of a halide in r²SCAN is typically 25 to 35% too narrow, by our tests."], "structure": {"cell": {"a": 5.906, "b": 7.764, "c": 9.513, "beta": 90.67}, "sites": [["Cs", "4e", 0.2289, 0.1567, 0.1811], ["C", "4e", 0.2397, 0.7062, 0.0645], ["O", "4e", 0.0689, 0.7076, 0.5818], ["F", "4e", 0.2659, 0.6282, 0.9324], ["F", "4e", 0.2746, 0.5668, 0.1582], ["F", "4e", 0.4504, 0.703, 0.5797]], "relaxed_in": "r²SCAN", "before_relaxation": {"source": "a calculated one from the Materials Project", "space_group": "P2_1/c", "cell": {"a": 5.906, "b": 7.699, "c": 9.425, "beta": 90.73}, "sites": [["Cs", "4e", 0.2353, 0.1581, 0.18], ["C", "4e", 0.2348, 0.7048, 0.0674], ["O", "4e", 0.0646, 0.7065, 0.5835], ["F", "4e", 0.2595, 0.62, 0.9353], ["F", "4e", 0.2704, 0.5667, 0.1661], ["F", "4e", 0.4479, 0.704, 0.5798]]}}, "values": {"formation_energy_eV_per_atom": -2.152, "energy_above_hull_meV_per_atom": 0, "cohesive_energy_eV_per_atom": 4.45, "band_gap_eV": 6.92, "gap_is_direct": false, "least_direct_gap_eV": 6.97, "density_g_per_cm3": 3.32, "volume_Å3_per_atom": 18.18, "magnetic_order": "none", "dimensions_of_bonding": 3, "is_polar": false, "nearest_neighbours_Å": {"C–O": 1.22, "C–F": 1.4, "Cs–O": 3.06}, "neighbours": {"Cs": "3 O (1 at 3.06, 1 at 3.07 and 1 at 3.12 Å) and 9 F at 3.14 to 3.60 Å", "C": "1 O at 1.22 Å and 3 F (1 at 1.40, 1 at 1.42 and 1 at 1.44 Å)", "O": "1 C at 1.22 Å and 3 Cs (1 at 3.06, 1 at 3.07 and 1 at 3.12 Å)", "F1": "1 C at 1.40 Å and 3 Cs (1 at 3.26, 1 at 3.52 and 1 at 3.60 Å)", "F2": "1 C at 1.42 Å and 3 Cs (1 at 3.20, 1 at 3.36 and 1 at 3.43 Å)", "F3": "1 C at 1.44 Å and 3 Cs (1 at 3.14, 1 at 3.16 and 1 at 3.24 Å)"}, "shortest_distances_of_other_pairs_Å": {"Cs–C": 3.67}, "lowest_mixture_of_other_formulas": [{"formula": "CF4", "space_group": "C2/c", "share_of_atoms": 0.417, "formation_energy_eV_per_atom": -2.006, "structure_is_from": "the Materials Project"}, {"formula": "CsF", "space_group": "Fm-3m", "share_of_atoms": 0.333, "formation_energy_eV_per_atom": -2.856, "structure_is_from": "the Materials Project"}, {"formula": "CO2", "space_group": "Pa-3", "share_of_atoms": 0.25, "formation_energy_eV_per_atom": -1.365, "structure_is_from": "the Materials Project"}], "energy_above_that_mixture_meV_per_atom": -23}, "notes_on_the_results": {"notes": ["No moments survive from a start with parallel spins.", "The band gap is indirect, from a point near k = (0.42, 0, −0.28) to Γ. The least direct gap lies at Γ. Here k is in the reciprocal axes of the conventional cell."]}, "run_times": {"relaxation_and_ground_state": ["r²SCAN single point (24 atoms, 24 k-points, spin-polarised): 21 s on 4 vCPUs (AMD EPYC).", "r²SCAN single point (24 atoms, 90 k-points): 11 s on 16 vCPUs (AMD EPYC).", "r²SCAN relaxation (24 atoms, 24 k-points, 12 steps): 22 s on 16 vCPUs (AMD EPYC).", "r²SCAN single point with band energies, 2 runs (24 atoms, 24 k-points): 7 s (bands at 15 k-points) and 11 s (bands at 74 k-points) on 16 vCPUs (AMD EPYC).", "Together these used 15 vCPU-minutes."]}}